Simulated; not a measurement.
{"formula": "YFe4Sb12", "space_group": "Im-3", "property": "relaxed structure and formation energy", "method": {"name": "r²SCAN", "program": "dft", "known_error": "On magnetic metals in our tests, it missed measured formation enthalpies by 0.08 eV per atom and volumes by 2% on average. Its competing phases and elements may have used any of our builds. Put on one zero, their energies agreed within 0.13 meV per atom in nine of ten, but about one magnetic run in fifty ended in another state."}, "notes": ["A learned potential took the relaxation's first steps, and DFT finished it. No distortion of lower symmetry was looked for, except any that an order of spins or orbitals brings, so the crystal may be unstable against one.", "The values with spin–orbit coupling rest on a further run, with no atom moved and the spins started along c. All the others leave it out.", "The hull is built from a list of measured and predicted phases of these elements, in the same method. Most of those were relaxed by a learned potential and then loosely by DFT, which in a few left the potential's cell as it was.", "In our tests the cohesive energies of 22 transition metals missed by 0.4 eV per atom on average, and a compound carries its elements' errors in proportion.", "The states at the Fermi level are averaged over about 0.1 eV.", "Our list of phases has no other structure of this formula, so none was compared.", "r²SCAN puts the magnetic metals Cr, Fe and Co too low in energy beside many of their compounds, so one that has been made can seem unstable, most of all where that element is among its competing phases. In our tests, the formation energies of CoSb, Co₂P, Zr₂Co, HfCo₂, FeGe, FeSi and Cr₃Si lay about 0.1 to 0.2 eV per atom above measured ones, but those of Pt's alloys with Cr or Fe (CrPt₃, FePt, FePt₃ and Fe₃Pt) lay about as far below.", "r²SCAN can give a metal moments that are too large, or that the real one lacks, and can choose the wrong order."], "structure": {"cell": {"a": 9.166}, "sites": [["Y", "2a", 0, 0, 0], ["Fe", "8c", 0.25, 0.25, 0.25], ["Sb", "24g", 0, 0.1598, 0.3342]], "relaxed_in": "r²SCAN", "before_relaxation": {"source": "a calculated one from the Alexandria database", "space_group": "Im-3", "cell": {"a": 9.168}, "sites": [["Y", "2a", 0, 0, 0], ["Fe", "8c", 0.25, 0.25, 0.25], ["Sb", "24g", 0, 0.1618, 0.333]]}}, "values": {"formation_energy_eV_per_atom": -0.077, "energy_above_hull_meV_per_atom": 88, "cohesive_energy_eV_per_atom": 3.21, "band_gap_eV": 0.0, "states_at_fermi_level_per_eV_per_atom": 0.22, "unenhanced_sommerfeld_coefficient_mJ_per_K2_per_mol_of_atoms": 0.52, "density_g_per_cm3": 7.65, "volume_Å3_per_atom": 22.65, "magnetic_order": "antiferromagnetic", "kind_of_order_is_decided_in_this_method": true, "net_moment_μB_per_formula_unit": 0.0, "formation_energy_with_spin_orbit_eV_per_atom": -0.074, "band_gap_with_spin_orbit_eV": 0.0, "states_at_fermi_level_with_spin_orbit_per_eV_per_atom": 0.22, "dimensions_of_bonding": 3, "is_polar": false, "nearest_neighbours_Å": {"Fe–Sb": 2.56, "Y–Sb": 3.4}, "neighbours": {"Y": "12 Sb at 3.40 Å [distorted icosahedron]", "Fe": "6 Sb at 2.56 Å [octahedron, angles 85 to 95°]", "Sb": "2 Fe at 2.56 Å (127° apart), 2 Sb at 2.93 and 3.04 Å and 1 Y at 3.40 Å"}, "shortest_distances_of_other_pairs_Å": {"Y–Fe": 3.97}, "lowest_mixture_of_other_formulas": [{"formula": "Sb", "share_of_atoms": 0.647}, {"formula": "Fe", "share_of_atoms": 0.235}, {"formula": "YSb", "space_group": "Fm-3m", "share_of_atoms": 0.118, "formation_energy_eV_per_atom": -1.399, "structure_is_from": "the Materials Project"}], "energy_above_that_mixture_meV_per_atom": 88}, "notes_on_the_results": {"notes": ["The formation energy is relative to hcp Y (ferromagnetic in r²SCAN, unlike the real metal; the moments lower that metal by about 40 meV per Y atom), ferromagnetic bcc Fe and rhombohedral Sb.", "The relaxed crystal is itself among the listed phases, one built by analogy with a form of CeFe₄Sb₁₂."]}, "run_times": {"relaxation_and_ground_state": ["The learned potential PET-OMat, first guess at the structure, which DFT may not use (17 atoms): 8 s on 4 vCPUs (AMD EPYC).", "r²SCAN single point, 8 runs (17 atoms): from 8 s (5×5×5 k-mesh, light settings) to 31 s (108 k-points, spin-polarised, light settings) on 4 vCPUs, summing to 2.7 min.", "r²SCAN single point, 16 runs (spin-polarised): from 11 s (17 atoms, 5×5×5 k-mesh, light settings) to 79 s (34 atoms, 128 k-points) on 16 vCPUs (Intel Xeon), summing to 8.7 min.", "r²SCAN relaxation, 5 runs (spin-polarised): from 12 s (17 atoms, 5×5×5 k-mesh, 4 steps) to 74 s (34 atoms, 54 k-points, 5 steps) on 16 vCPUs (Intel Xeon), summing to 2.9 min.", "r²SCAN single point with band energies (34 atoms, 128 k-points, bands at 32 k-points, spin-polarised): 89 s on 16 vCPUs (Intel Xeon).", "r²SCAN single point with density of states (34 atoms, 32 k-points, 256-point k-mesh for the density of states, spin-polarised): 55 s on 16 vCPUs (Intel Xeon).", "r²SCAN+SOC single point with density of states (34 atoms, 32 k-points, 256-point k-mesh for the density of states): 16 min on 16 vCPUs (Intel Xeon).", "Together these used 8.1 vCPU-hours."]}}